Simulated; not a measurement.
{"formula": "C20H13BrO5", "space_group": "P-1", "property": "refractive index and optical absorption", "method": {"name": "r²SCAN+rVV10 by independent particles, moved to HSE06's gap, without excitons, local fields, phonons or spin–orbit coupling", "program": "dft", "known_error": "In our tests on three crystals of molecules or rare-gas atoms the refractive index was 6 to 9% too high, partly because their relaxed cells are denser than the measured ones."}, "notes": ["Local fields, which are strong in a molecule or a molecular ion, would lower the index most along its bonds, and can halve the birefringence, though they hardly changed a carbonate's.", "The onsets rest on HSE06's gap, which is too narrow in such crystals, and leave out excitons, which lower a real edge and so take back much of that error, or reverse it. In our two tests, that gap lay 0.3 and 0.4 eV above the measured edge of absorption.", "Coordinates of k are in the reciprocal axes of the conventional cell."], "caution": "Some of these results are doubtful; see the notes after them.", "values": {"refractive_index_at_long_wavelengths": 1.89, "electronic_permittivity": 3.59, "refractive_index_at_589_nm": 2.01, "refractive_index_at_589_nm_by_polarisation": {"at 31° from a": 1.61, "at 20° from b": 2.03, "at 38° from c": 2.33}, "birefringence_at_long_wavelengths": 0.559, "birefringence_at_589_nm": 0.715, "abbe_number": null, "onset_of_direct_absorption_at_1_per_μm_eV": 2.33, "onset_above_band_gap_eV": 0.12, "onset_of_direct_absorption_at_10_per_μm_eV": 3.29, "direct_absorption_at_589_nm_per_μm": 0, "efficiency_of_an_ideal_solar_cell_0.5_μm_thick_by_direct_absorption_percent": 11.1}, "structure": {"cell": {"a": 7.477, "b": 10.013, "c": 10.597, "alpha": 76.6, "beta": 81.07, "gamma": 83.89}, "sites": [["C", "2i", 0.0075, 0.1923, 0.1708], ["C", "2i", 0.0148, 0.6647, 0.8672], ["C", "2i", 0.0557, 0.8992, 0.2387], ["C", "2i", 0.0591, 0.0263, 0.6689], ["C", "2i", 0.0665, 0.7461, 0.2742], ["C", "2i", 0.0733, 0.875, 0.706], ["C", "2i", 0.1153, 0.5893, 0.7824], ["C", "2i", 0.1168, 0.1154, 0.0785], ["C", "2i", 0.151, 0.9623, 0.1236], ["C", "2i", 0.1719, 0.799, 0.6205], ["C", "2i", 0.1926, 0.6567, 0.6589], ["C", "2i", 0.2424, 0.4612, 0.3931], ["C", "2i", 0.2599, 0.6816, 0.2459], ["C", "2i", 0.2776, 0.8795, 0.0455], ["C", "2i", 0.3308, 0.7424, 0.1042], ["C", "2i", 0.3498, 0.9307, 0.9146], ["C", "2i", 0.4529, 0.6629, 0.0346], ["C", "2i", 0.457, 0.2919, 0.683], ["C", "2i", 0.4698, 0.8478, 0.8471], ["C", "2i", 0.4772, 0.2862, 0.0949], ["H", "2i", 0.0493, 0.3851, 0.0372], ["H", "2i", 0.1308, 0.478, 0.8106], ["H", "2i", 0.131, 0.5068, 0.4522], ["H", "2i", 0.2108, 0.3589, 0.3885], ["H", "2i", 0.2323, 0.8518, 0.5249], ["H", "2i", 0.2683, 0.5986, 0.5912], ["H", "2i", 0.311, 0.0346, 0.8668], ["H", "2i", 0.3667, 0.4529, 0.4376], ["H", "2i", 0.3823, 0.3494, 0.1488], ["H", "2i", 0.4004, 0.235, 0.779], ["H", "2i", 0.4117, 0.2515, 0.6075], ["H", "2i", 0.41, 0.4005, 0.6733], ["H", "2i", 0.4944, 0.5595, 0.0833], ["O", "2i", 0.0638, 0.3199, 0.6827], ["O", "2i", 0.1344, 0.0893, 0.5645], ["O", "2i", 0.1743, 0.1765, 0.9681], ["O", "2i", 0.2688, 0.5392, 0.2611], ["O", "2i", 0.3491, 0.7246, 0.3363], ["Br", "2i", 0.4296, 0.0821, 0.3285]], "relaxed_in": "r²SCAN+rVV10", "starting_structure": "a measured one from the Crystallography Open Database"}, "ground_state": {"method": "r²SCAN+rVV10", "program": "dft", "energy_above_hull_meV_per_atom": 295, "magnetic_order": "none"}, "notes_on_the_results": {"notes": ["Every transition is moved up by 0.98 eV, which makes the least direct gap 2.28 eV, as in HSE06. The band gap in HSE06 is 2.21 eV, and without phonons nothing is absorbed between the two.", "The transition across r²SCAN+rVV10's least direct gap, at a point near k = (−0.31, 0.44, 0.34), is forbidden or nearly so: its Kane energy 2|p|²/m is under 0.01 eV. The first transition at that point whose mean Kane energy is 1 eV or more lies 2.81 eV higher.", "Some polarisation reaches 1 per μm at 2.31 eV, but from 2.40 to 2.56 eV none does, and only at 2.59 eV do they all. The first polarisation lies at 27° from b and the last at 39° from c, 51° apart. In between, the strongest absorption falls back to 0.00 per μm, at 2.47 eV.", "Up to 9 eV, the mean ε₂, smoothed by 0.1 eV, has 5 peaks, of which the lowest in energy and the most prominent are 2.3 at 3.4 eV, 2.2 at 3.9 eV, 4.6 at 5.1 eV and 1.3 at 7.8 eV.", "The mean index rises by 0.1781 from 656 to 486 nm, for an Abbe number of 5.7, which doesn't count, since the crystal absorbs at or near those wavelengths.", "Sunlight (AM1.5G) offers 10.5 mA/cm² above the band gap of 2.21 eV, of which a film 500 nm thick on a mirror, with no reflection at its front, absorbs 6.4 by direct transitions. With only the radiative loss of a perfect absorber with that gap, a film's efficiency would be 11.1%.", "A weaker band lies below the main absorption, and the onset at 1 per μm may be either's.", "The remaining notes are on the crystal's structure and ground state.", "Its volume ends 7% smaller than in the measured structure from which it began. The calculation leaves out thermal and zero-point expansion.", "In our tests on crystals of molecules, so narrow a gap in r²SCAN+rVV10 was typically 25 to 40% narrower than HSE06's, which may itself be too narrow."]}, "run_times": {"this_property": ["HSE06 single point with band energies (78 atoms, 12 k-points, bands at 7 k-points): 1.7 min on 32 vCPUs (Intel Xeon).", "r²SCAN+rVV10 single point with independent-particle optics (78 atoms, 24 k-points, 316 bands, k·p interpolation between the k-points): 37 s on 16 vCPUs (AMD EPYC).", "r²SCAN+rVV10 single point with independent-particle optics (78 atoms, 24 k-points, 1 k-point for the optics, 93 empty bands): 36 s on 16 vCPUs (AMD EPYC).", "Together these used 73 vCPU-minutes."]}}